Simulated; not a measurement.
{"material": "amorphous SiO₂/largely crystalline HfO₂ with an oxide layer of 75% Rb and 25% Ti", "family": "dipole layers between amorphous silica and largely crystalline hafnia", "design": {"dopant": "Ti", "codopant": "Rb", "share": 75}, "added_cations_1e14_per_cm2": {"Rb": 5.44, "Ti": 1.81}, "method": "Learned potentials made this structure. NEP89 quenched the two films, and PET-MAD relaxed them, and then, with every mass set to 25 u, melted the middle of the stack at 5000 K, held it at 3200 K for 4.5 ps, cooled it to 1400 K in 9 ps and then to 100 K, and relaxed it. r²SCAN at 500 eV (PAW, Γ point, dipole correction) then relaxed it for up to 12 steps, towards 0.12 eV/Å. Atoms tagged 0 stayed where the potentials put them, and those tagged 2 moved as one body. The undoped stacks' and crystalline oxides' values were calculated beforehand in the DFT code, with the same PAW files. A threshold shift is the vacuum step of a blank, which is the same stack with a layer of HfO₂, less this stack's.", "check_against_measurements": "This method missed its check: for six elements, differences between mean shifts were 0.32 V off, where 0.25 was allowed and predicting no change gives 0.44. That supports a large change's direction, and not its size. The other quantities are unchecked. No measured shift was compared for Rb. Measured with Ti alone, in other stacks: about +0.25 V for 1 nm of its oxide (Maeng et al., Applied Physics Letters 96, 082905, 2010).", "limits": "There is no silicon channel, gate metal or fixed charge, and the layer was put at the interface by hand. The potentials have no explicit long-range electrostatics. PET-MAD's energies favour large dipoles more than r²SCAN's do, so it probably exaggerates differences between layers. The slab's free faces can set its gap. The melt's height is fixed by an assumed volume for each oxide, which the added thickness mostly repeats.", "note": "This is one small glass. Its step scatters from glass to glass by 0.6 to 1.2 V, depending on the layer, so only the mean of many is a prediction. A state's shares are as the DFT code divides it among the atoms, and another division would give other shares.", "zero_of_the_shifts": "The blank only adds HfO₂ to HfO₂, which should shift nothing, yet its vacuum step lies 0.26 ± 0.05 V from that of the stack with no layer, for an unknown cause. So the zero of these shifts is unsure by about that much, and those from the blank were mostly more negative than the measured ones.", "threshold_shift_of_all_cells_V": {"mean": -1.564, "standard_error": 0.106, "cells": 126, "mean_from_the_stack_with_no_layer": -1.302}, "r2SCAN": {"vacuum_step_hafnia_less_silica_eV": 0.744, "slab_gap_eV": 3.07, "highest_filled_state_shares": {"O": 0.92, "Si": 0.0, "Hf": 0.04, "Rb": 0.04, "Ti": 0.0}, "lowest_empty_state_shares": {"O": 0.64, "Si": 0.19, "Hf": 0.01, "Rb": 0.16, "Ti": 0.0}, "threshold_shift_V": -2.388, "largest_force_left_eV_per_angstrom": 0.339, "dopants": {"Rb": {"effective_coordination_number": 4.32, "oxygen_bond_angstrom": 2.789, "share_of_its_oxygens_on_Si": 0.29, "share_of_its_oxygens_on_Hf": 0.62}, "Ti": {"effective_coordination_number": 3.54, "oxygen_bond_angstrom": 1.81, "share_of_its_oxygens_on_Si": 0.14, "share_of_its_oxygens_on_Hf": 0.57}}, "Si_O_Si_bridges": 48, "oxygens_on_one_Si": 1, "O_O_bonds": 0}, "structure_from_the_learned_potentials": {"cell_angstrom": [10.5, 10.5, 29.0], "elements": "O Si Si O O Si Si O O Si O O Si O O O O O Si O O O O O O O O O Si O O Si O O O Si Si O O O Si O O O Si O O Si O O Si Si Si O Si O O O O Si O O Si Si Si O Si Si O O O O O O Hf O Hf Hf O O O O Hf Hf O Hf O O O O O O Hf Hf O O Hf Hf O O Hf O O Hf Hf O O O O Hf Hf O O Hf O O Hf O O O O O Hf O O Hf O Hf O Hf O O O O Hf O O O Hf O O O O Hf O Rb O Rb Rb Ti Rb O O O Rb Rb Ti O O", "tags": "011101000001011010001111010101010000000011110111101000111001010111011001112211222121221112221211221122122221111211211122121212111222221211221121111111111111111", "positions_angstrom": [[0.079, 10.281, 7.521], [7.519, 2.856, 11.879], [7.004, 5.55, 10.59], [1.17, 3.584, 9.674], [1.404, 2.57, 7.317], [6.582, 3.195, 8.963], [5.028, 10.358, 6.886], [2.867, 2.865, 5.207], [10.083, 4.404, 7.541], [9.795, 4.608, 5.93], [2.537, 8.238, 8.29], [7.578, 2.606, 10.086], [1.362, 2.436, 5.696], [8.927, 8.575, 11.583], [4.532, 0.379, 10.854], [9.0, 10.304, 5.362], [7.85, 6.84, 10.062], [5.268, 10.115, 8.465], [1.043, 3.939, 8.117], [8.203, 4.44, 5.578], [8.655, 9.148, 9.008], [5.706, 6.224, 11.344], [0.733, 2.227, 11.831], [0.637, 8.827, 10.042], [4.459, 1.349, 6.582], [8.672, 1.55, 11.971], [0.972, 0.906, 5.306], [4.371, 8.24, 10.175], [0.024, 10.211, 5.884], [1.475, 4.742, 11.983], [4.045, 9.175, 6.352], [4.687, 2.041, 10.83], [6.815, 3.069, 7.361], [0.403, 8.743, 5.362], [2.076, 5.134, 7.722], [9.358, 0.05, 8.574], [3.682, 5.298, 7.944], [0.218, 3.483, 5.169], [10.279, 6.094, 5.48], [7.656, 1.917, 5.243], [4.324, 6.694, 10.666], [0.224, 10.255, 12.169], [7.733, 4.556, 11.635], [3.24, 2.742, 11.262], [0.621, 7.326, 6.103], [3.902, 5.606, 9.537], [5.832, 2.405, 11.925], [5.158, 9.638, 9.981], [6.627, 9.26, 10.592], [2.228, 7.192, 5.892], [0.038, 8.766, 11.552], [4.264, 2.882, 6.053], [7.805, 0.562, 6.107], [8.265, 0.832, 7.652], [10.102, 1.121, 11.426], [5.117, 2.523, 9.361], [6.51, 4.807, 9.249], [6.435, 10.212, 6.103], [4.238, 3.925, 7.311], [1.626, 6.305, 11.516], [4.31, 6.599, 7.191], [1.258, 6.43, 9.946], [3.308, 7.849, 6.901], [1.708, 3.319, 11.154], [1.147, 7.732, 8.946], [9.978, 0.85, 9.832], [7.058, 3.302, 5.79], [7.98, 8.426, 10.265], [3.169, 6.688, 11.819], [5.545, 3.432, 5.174], [0.199, 7.421, 7.687], [7.668, 2.966, 13.56], [9.719, 7.239, 20.081], [2.858, 0.306, 16.27], [4.218, 3.796, 22.305], [0.337, 3.799, 23.78], [5.694, 9.126, 19.668], [3.075, 7.254, 18.686], [5.634, 5.551, 21.822], [3.104, 5.546, 22.017], [2.778, 0.295, 23.828], [4.214, 9.003, 18.242], [6.882, 2.045, 23.406], [0.554, 5.516, 19.699], [8.356, 5.547, 22.018], [6.883, 9.045, 23.406], [5.866, 8.739, 15.146], [1.914, 2.309, 18.044], [9.701, 1.944, 18.231], [8.028, 7.295, 23.829], [5.587, 3.799, 23.778], [5.631, 2.049, 21.82], [3.153, 3.842, 18.645], [1.633, 9.044, 23.407], [9.716, 3.799, 20.081], [1.753, 3.802, 20.084], [1.633, 5.545, 23.408], [4.22, 7.296, 22.307], [6.852, 9.519, 17.917], [0.72, 7.454, 12.306], [1.633, 2.045, 23.406], [0.337, 0.299, 23.779], [9.468, 9.124, 18.27], [9.47, 3.796, 22.306], [9.469, 7.298, 22.306], [0.336, 7.301, 23.782], [0.382, 2.05, 21.822], [1.75, 7.246, 20.156], [9.749, 0.311, 20.216], [8.412, 3.749, 18.353], [5.897, 5.585, 19.642], [3.105, 9.045, 22.018], [4.466, 5.582, 18.183], [8.375, 0.365, 18.676], [8.028, 0.295, 23.828], [4.412, 2.15, 18.216], [8.51, 7.168, 18.293], [4.475, 3.836, 20.187], [2.778, 7.293, 23.83], [3.104, 2.048, 22.016], [6.965, 3.809, 19.876], [8.355, 9.047, 22.018], [3.196, 0.454, 18.13], [2.779, 3.795, 23.831], [1.665, 8.509, 17.96], [9.469, 0.297, 22.304], [4.468, 0.332, 20.123], [5.821, 2.058, 19.696], [7.195, 1.996, 18.147], [4.218, 0.297, 22.305], [5.586, 0.3, 23.778], [0.384, 5.551, 21.823], [8.355, 2.047, 22.016], [5.586, 7.299, 23.781], [0.545, 8.976, 19.604], [0.383, 9.049, 21.822], [1.672, 0.228, 19.519], [7.864, 0.422, 15.59], [6.884, 5.545, 23.407], [5.634, 9.049, 21.823], [6.965, 7.425, 19.624], [8.473, 3.557, 16.274], [8.029, 3.795, 23.83], [0.615, 2.039, 19.663], [8.221, 7.652, 16.303], [0.228, 0.853, 15.891], [1.984, 5.518, 18.167], [3.182, 8.434, 15.341], [9.606, 5.508, 14.86], [7.206, 9.207, 16.122], [3.542, 2.19, 14.54], [4.502, 7.308, 20.199], [7.243, 5.491, 18.058], [6.991, 0.299, 20.096], [6.005, 5.654, 15.677], [6.644, 10.362, 13.101], [7.414, 2.385, 15.348], [5.791, 2.823, 15.557], [9.752, 5.53, 18.101]]}, "structure_after_r2SCAN": {"cell_angstrom": [10.5, 10.5, 29.0], "elements": "O Si Si O O Si Si O O Si O O Si O O O O O Si O O O O O O O O O Si O O Si O O O Si Si O O O Si O O O Si O O Si O O Si Si Si O Si O O O O Si O O Si Si Si O Si Si O O O O O O Hf O Hf Hf O O O O Hf Hf O Hf O O O O O O Hf Hf O O Hf Hf O O Hf O O Hf Hf O O O O Hf Hf O O Hf O O Hf O O O O O Hf O O Hf O Hf O Hf O O O O Hf O O O Hf O O O O Hf O Rb O Rb Rb Ti Rb O O O Rb Rb Ti O O", "tags": "011101000001011010001111010101010000000011110111101000111001010111011001112211222121221112221211221122122221111211211122121212111222221211221121111111111111111", "positions_angstrom": [[0.079, 10.281, 7.521], [7.477, 2.913, 11.88], [6.997, 5.554, 10.56], [1.109, 3.599, 9.666], [1.404, 2.57, 7.317], [6.58, 3.176, 8.969], [5.028, 10.358, 6.886], [2.867, 2.865, 5.207], [10.083, 4.404, 7.541], [9.795, 4.608, 5.93], [2.537, 8.238, 8.29], [7.605, 2.606, 10.061], [1.362, 2.436, 5.696], [8.921, 8.548, 11.534], [4.493, 0.376, 10.826], [9.0, 10.304, 5.362], [7.814, 6.845, 9.984], [5.268, 10.115, 8.465], [1.043, 3.939, 8.117], [8.203, 4.44, 5.578], [8.65, 9.142, 8.97], [5.708, 6.236, 11.323], [0.78, 2.213, 11.806], [0.639, 8.862, 10.021], [4.459, 1.349, 6.582], [8.72, 1.683, 12.023], [0.972, 0.906, 5.306], [4.363, 8.237, 10.152], [0.024, 10.211, 5.884], [1.481, 4.752, 11.957], [4.045, 9.175, 6.352], [4.661, 2.033, 10.782], [6.815, 3.069, 7.361], [0.403, 8.743, 5.362], [2.076, 5.134, 7.722], [9.358, 0.05, 8.574], [3.682, 5.298, 7.944], [0.218, 3.483, 5.169], [10.279, 6.094, 5.48], [7.656, 1.917, 5.243], [4.319, 6.699, 10.663], [0.165, 10.26, 12.181], [7.76, 4.583, 11.588], [3.236, 2.778, 11.141], [0.621, 7.326, 6.103], [3.894, 5.61, 9.529], [5.824, 2.418, 11.81], [5.141, 9.642, 9.987], [6.621, 9.266, 10.569], [2.228, 7.192, 5.892], [0.026, 8.779, 11.527], [4.264, 2.882, 6.053], [7.805, 0.562, 6.107], [8.265, 0.832, 7.652], [10.102, 1.158, 11.436], [5.12, 2.474, 9.296], [6.477, 4.789, 9.236], [6.435, 10.212, 6.103], [4.238, 3.925, 7.311], [1.62, 6.318, 11.517], [4.31, 6.599, 7.191], [1.252, 6.451, 9.944], [3.308, 7.849, 6.901], [1.712, 3.334, 11.128], [1.144, 7.746, 8.95], [9.945, 0.84, 9.847], [7.058, 3.302, 5.79], [7.96, 8.422, 10.225], [3.167, 6.692, 11.81], [5.545, 3.432, 5.174], [0.199, 7.421, 7.687], [7.412, 2.984, 13.552], [8.117, 8.216, 19.754], [1.516, 1.245, 15.978], [2.612, 4.74, 21.946], [-1.27, 4.742, 23.42], [4.112, 10.008, 19.346], [1.482, 8.189, 18.292], [4.028, 6.494, 21.463], [1.498, 6.489, 21.658], [1.172, 1.238, 23.468], [2.661, 9.926, 17.9], [5.276, 2.989, 23.046], [-1.034, 6.463, 19.373], [6.749, 6.49, 21.658], [5.277, 9.988, 23.046], [4.666, 9.607, 14.624], [0.379, 3.221, 17.727], [8.151, 2.897, 17.816], [6.421, 8.238, 23.47], [3.981, 4.742, 23.418], [4.025, 2.992, 21.46], [1.555, 4.791, 18.323], [0.027, 9.987, 23.048], [8.122, 4.72, 19.727], [0.152, 4.761, 19.729], [0.026, 6.488, 23.048], [2.613, 8.24, 21.947], [5.371, 10.003, 17.648], [0.728, 7.489, 12.291], [0.026, 2.989, 23.046], [-1.269, 1.242, 23.419], [7.938, 10.061, 17.913], [7.864, 4.74, 21.946], [7.863, 8.241, 21.946], [-1.27, 8.244, 23.422], [-1.224, 2.993, 21.462], [0.151, 8.188, 19.76], [8.131, 1.282, 19.815], [6.83, 4.74, 18.039], [4.27, 6.509, 19.311], [1.499, 9.988, 21.658], [2.84, 6.506, 17.815], [6.839, 1.325, 18.178], [6.422, 1.238, 23.469], [2.883, 3.136, 17.807], [6.852, 8.17, 18.092], [2.879, 4.767, 19.827], [1.171, 8.236, 23.47], [1.498, 2.991, 21.657], [5.372, 4.746, 19.53], [6.748, 9.99, 21.658], [1.667, 1.406, 17.871], [1.172, 4.739, 23.472], [0.081, 9.468, 17.563], [7.862, 1.24, 21.945], [2.882, 1.289, 19.74], [4.262, 3.0, 19.317], [5.636, 2.995, 17.717], [2.612, 1.24, 21.945], [3.98, 1.244, 23.419], [-1.222, 6.494, 21.464], [6.749, 2.991, 21.656], [3.98, 8.243, 23.421], [-1.033, 9.925, 19.262], [-1.223, 9.993, 21.462], [0.083, 1.159, 19.186], [6.623, 1.201, 15.851], [5.277, 6.488, 23.048], [4.027, 9.993, 21.463], [5.368, 8.294, 19.503], [7.014, 4.656, 15.964], [6.422, 4.738, 23.47], [-0.99, 2.973, 19.309], [6.904, 8.495, 15.952], [-1.094, 0.834, 15.628], [0.345, 6.441, 17.758], [2.09, 9.524, 14.922], [9.046, 6.452, 15.418], [5.818, 9.955, 15.876], [2.248, 3.428, 14.864], [2.868, 8.225, 19.826], [5.625, 6.489, 17.743], [5.377, 1.215, 19.549], [4.977, 6.459, 15.094], [6.724, 10.503, 13.018], [6.381, 3.139, 15.174], [4.824, 3.582, 14.69], [8.123, 6.512, 17.848]]}, "run_times": ["melt and quench of 2 cells with the learned potential PET-MAD, 64 runs (159 atoms): 2,963 to 5,869 s each on 4 vCPUs (AMD EPYC, Intel Xeon).", "r²SCAN relaxation, 126 runs (159 atoms): 98 to 1,283 s each on 16 vCPUs (AMD EPYC, Intel Xeon).", "HSE06 single point, 4 runs (159 atoms): 597 to 708 s each on 16 vCPUs (AMD EPYC)."]}